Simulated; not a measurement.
{"material": "amorphous W₅₅Mo₄₀N₅", "family": "amorphous metals", "design": {"base": "W", "second": "Mo", "second_percent": 40, "third": "N", "third_percent": 5, "fourth": null, "fourth_percent": 0}, "nominal_atomic_percent": {"Mo": 40.0, "N": 5.0, "W": 55.0}, "method": "One cell of this glass, which learned potentials quenched from the melt and DFT then relaxed. One cell's values scatter about the glass's. Where there is nitrogen, springs keep its atoms from pairing while a cell is hot, so a real melt might lose that nitrogen as gas. So fast a quench leaves more disorder than a real glass has, and the composition may really crystallise or unmix. VASP then calculated the cells in r²SCAN at one k-point, without spin. A cell counts as relaxed if no force is over 0.15 eV/Å. For the moduli, our DFT code relaxed the atoms of this cell further, to a tolerance of 0.01 eV/Å, in r²SCAN at one k-point, at VASP's volume and with spin treated as in VASP. No atom moved by more than 0.03 Å. Our DFT code then relaxed the atoms again under each of six strains, at ±1%. A cell gives no moduli if an atom then moves by over 0.15 Å. One k-point is coarse for a metal, so a finer mesh could move the moduli either way. The moduli are Voigt's averages, an upper bound. Neighbours are counted within the mean of their solid-angle shells (but within 0.4 Å of the sum of their covalent radii for a pair with N), and their means are over the atoms. The mean bond length averages each kind of bond's median. The formation energy is from the elements' crystals and molecules, whose runs had their own cutoff and k-meshes, with no correction.", "check_against_measurements": {"summary": "Against measurements on amorphous metals, this method's mean error, and its root-mean-square error in a change, were: density 3% high and 9% (31 cases); Young's modulus 9% low and 17% (58 cases, and 2 with no value). Over amorphous materials of all sorts, they were 1% high and 2% for 50 bond lengths, and 1% high and 13% for 53 coordination numbers. No formation energy or thermal conductivity was compared. Magnetisations were compared almost only for alloys rich in Fe, Co and Ni. The spins start parallel, so a dilute alloy can keep a moment here and really be no ferromagnet, as Co₄₅Y₅₅ did, with 0.12 T. Moduli for which DFT relaxed the atoms under strain, as here, weren't compared with measurements. In those that were, a learned potential proposed how the atoms shift, which relaxes them less fully, and so gives stiffer values. So this record's method is probably further below measured moduli, on average, than that comparison shows.", "properties": {"density": {"bar": "missed, with an error in a change of 9%, against a bar of 5.5% and 80% for predicting no change", "least_change_taken_as_resolved": "10%"}, "Young's modulus": {"bar": "unchecked", "least_change_taken_as_resolved": "22%"}}}, "atoms_in_the_cell": {"Mo": 40, "N": 6, "W": 55}, "density_g_per_cm3": 14.653, "youngs_modulus_gpa": 194.73, "mean_coordination": 12.574, "mean_bond_length_angstrom": 2.867, "formation_energy_ev_per_atom": 0.316, "bulk_modulus_gpa": 261.365, "shear_modulus_gpa": 70.768, "failures": [], "structure_from_the_learned_potential": {"cubic_cell_side_angstrom": 11.682, "positions_angstrom": {"Mo": [[8.239, 6.453, 5.743], [0.572, 11.014, 2.035], [5.663, 11.093, 11.509], [2.751, 6.315, 6.086], [3.975, 10.532, 1.82], [10.697, 1.443, 2.345], [2.971, 9.151, 6.584], [0.577, 9.537, 8.664], [11.165, 9.648, 11.622], [11.492, 8.606, 2.999], [5.087, 7.638, 2.244], [3.627, 1.153, 10.986], [5.357, 4.717, 1.591], [7.423, 3.943, 11.407], [7.006, 9.009, 0.633], [6.573, 1.544, 10.323], [5.241, 1.952, 1.297], [10.185, 10.042, 7.072], [6.827, 4.303, 8.874], [7.414, 6.335, 1.268], [7.451, 8.428, 3.456], [7.899, 1.218, 1.297], [0.816, 3.75, 1.804], [11.148, 6.912, 10.188], [5.431, 7.592, 5.456], [4.024, 7.643, 8.641], [0.31, 4.248, 10.876], [10.249, 7.155, 7.672], [10.73, 3.865, 3.386], [2.323, 1.175, 1.786], [4.239, 8.692, 11.437], [4.899, 9.922, 4.454], [7.102, 2.519, 6.755], [6.329, 6.78, 8.1], [4.876, 3.738, 10.535], [1.489, 1.547, 4.323], [2.429, 5.808, 10.239], [2.011, 10.615, 4.154], [1.319, 7.137, 8.008], [2.323, 3.189, 9.554]], "N": [[5.326, 3.452, 7.375], [5.054, 0.299, 9.667], [7.93, 7.87, 8.855], [9.016, 9.773, 0.484], [7.828, 0.716, 6.104], [2.178, 10.636, 7.776]], "W": [[9.867, 5.061, 0.595], [7.962, 10.582, 5.139], [4.133, 5.556, 4.056], [9.409, 9.114, 9.501], [9.169, 10.482, 2.383], [9.611, 6.282, 3.163], [9.737, 8.502, 4.845], [9.84, 2.324, 11.563], [8.715, 2.104, 9.158], [4.152, 2.887, 5.602], [4.531, 1.761, 8.296], [5.857, 0.509, 5.639], [7.911, 8.673, 7.009], [3.786, 10.453, 9.187], [6.022, 4.948, 6.073], [0.691, 1.57, 11.413], [0.304, 6.675, 0.932], [6.511, 11.395, 2.818], [1.792, 0.612, 8.965], [0.587, 8.515, 5.663], [3.94, 4.88, 8.091], [11.342, 2.401, 8.68], [2.034, 8.692, 1.561], [10.806, 11.225, 4.491], [1.628, 4.17, 5.044], [1.847, 8.222, 10.639], [10.709, 11.671, 9.456], [1.181, 6.187, 3.423], [5.374, 6.363, 10.83], [3.006, 6.149, 1.312], [8.492, 11.25, 10.919], [2.956, 8.14, 3.918], [9.666, 4.647, 9.638], [1.97, 2.521, 7.039], [4.087, 0.812, 3.683], [9.66, 0.969, 6.814], [8.093, 6.661, 10.426], [8.6, 4.003, 4.835], [9.53, 7.847, 0.951], [6.437, 9.171, 9.606], [6.805, 5.751, 3.637], [1.827, 10.809, 11.243], [5.508, 9.841, 7.141], [7.77, 11.305, 8.119], [6.083, 2.868, 3.769], [9.375, 4.166, 7.211], [3.3, 3.424, 2.968], [3.328, 0.172, 6.376], [0.505, 4.749, 7.92], [2.872, 3.589, 0.374], [11.131, 5.855, 5.57], [8.106, 3.685, 2.213], [11.151, 2.712, 5.745], [8.533, 1.379, 4.132], [0.581, 11.668, 6.642]]}}, "structure_relaxed_by_dft": {"cubic_cell_side_angstrom": 11.672, "positions_angstrom": {"Mo": [[8.246, 6.409, 5.719], [0.645, 11.001, 2.044], [5.634, 11.064, 11.468], [2.745, 6.23, 6.113], [4.011, 10.616, 1.783], [10.605, 1.336, 2.186], [2.979, 9.132, 6.573], [0.598, 9.564, 8.619], [11.182, 9.683, 11.649], [11.472, 8.698, 2.944], [5.152, 7.627, 2.269], [3.624, 1.186, 10.975], [5.372, 4.7, 1.593], [7.379, 3.92, 11.371], [6.98, 8.967, 0.629], [6.57, 1.543, 10.379], [5.248, 1.981, 1.333], [10.183, 9.984, 7.089], [6.789, 4.289, 8.882], [7.456, 6.336, 1.237], [7.437, 8.392, 3.559], [7.841, 1.226, 1.338], [0.717, 3.753, 1.749], [11.136, 6.964, 10.183], [5.433, 7.504, 5.457], [4.026, 7.63, 8.607], [0.31, 4.295, 10.873], [10.082, 7.161, 7.777], [10.748, 3.722, 3.418], [2.295, 1.197, 1.773], [4.233, 8.675, 11.438], [4.905, 9.869, 4.518], [7.119, 2.519, 6.791], [6.302, 6.725, 8.088], [4.825, 3.783, 10.616], [1.489, 1.515, 4.383], [2.47, 5.828, 10.276], [2.01, 10.56, 4.189], [1.292, 7.18, 7.99], [2.33, 3.213, 9.569]], "N": [[5.334, 3.448, 7.389], [4.991, 0.381, 9.684], [7.994, 7.8, 8.688], [8.989, 9.729, 0.486], [7.844, 0.721, 6.09], [2.185, 10.641, 7.773]], "W": [[9.834, 5.051, 0.576], [8.039, 10.625, 5.097], [4.091, 5.518, 4.06], [9.332, 9.146, 9.511], [9.214, 10.489, 2.386], [9.783, 6.22, 3.12], [9.749, 8.433, 4.801], [9.805, 2.328, 11.48], [8.645, 2.088, 9.127], [4.13, 2.875, 5.575], [4.5, 1.796, 8.269], [5.871, 0.52, 5.647], [7.759, 8.654, 6.809], [3.819, 10.435, 9.208], [6.058, 4.885, 6.004], [0.672, 1.549, 11.38], [0.359, 6.712, 0.911], [6.477, 11.291, 2.83], [1.779, 0.635, 8.942], [0.567, 8.439, 5.626], [3.999, 4.882, 8.127], [11.317, 2.439, 8.704], [2.1, 8.709, 1.555], [10.827, 11.211, 4.52], [1.566, 4.164, 4.94], [1.852, 8.241, 10.603], [10.676, 0.016, 9.454], [1.094, 6.284, 3.476], [5.379, 6.396, 10.834], [3.03, 6.15, 1.289], [8.473, 11.255, 10.992], [2.977, 8.109, 3.941], [9.654, 4.647, 9.624], [1.96, 2.597, 7.046], [4.051, 0.79, 3.706], [9.668, 0.986, 6.85], [8.092, 6.644, 10.342], [8.633, 4.002, 4.784], [9.581, 7.817, 0.896], [6.474, 9.108, 9.566], [6.82, 5.713, 3.61], [1.851, 10.811, 11.208], [5.502, 9.916, 7.142], [7.831, 11.255, 8.12], [6.09, 2.859, 3.796], [9.277, 4.207, 7.193], [3.284, 3.388, 2.983], [3.327, 0.166, 6.39], [0.446, 4.798, 7.953], [2.809, 3.56, 0.422], [11.144, 5.851, 5.631], [8.097, 3.656, 2.196], [11.127, 2.762, 5.83], [8.64, 1.372, 4.108], [0.555, 0.07, 6.636]]}}, "run_times": ["tight r²SCAN relaxation in our DFT code, 5 runs (99 to 101 atoms): 48 to 111 s each on 16 vCPUs (AMD EPYC, Intel Xeon).", "r²SCAN relaxations in our DFT code at a strain of each sign, 17 runs (99 to 101 atoms): 71 to 238 s each on 16 vCPUs (AMD EPYC, Intel Xeon)."]}